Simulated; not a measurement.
{"formula": "MgAsS3", "space_group": "C2/m", "property": "orbital make-up of the electronic states", "method": {"name": "r²SCAN+rVV10, with Löwdin's projections of the states", "program": "our DFT code", "known_error": "In our tests on 61 crystals, our DFT code and VASP agreed within 0.05 eV on a centre and 1 point on a share nine times in ten, but another choice of orbitals often changes a share by 10 to 60% of itself, and typically moves a centre by 0.1 eV, or by 0.3 for an early metal's d and 0.7 for a metal's p."}, "notes": ["Our DFT code projects the states on free atoms' orbitals, made orthogonal by Löwdin's method, and our own script averages over energy, so counts and shares are approximate.", "A shell's centre is the mean energy of the middle 80% of its filled states, over all its element's atoms, and its marks are the means around their 10% and 90% points. Its count includes its share of the bonds, so a formally empty shell has one too.", "Energies are from the valence-band top, and states are counted down to −17 eV. A shell may have gaps between its marks, so its centre is a mean and needn't be a level. Weight in a distant band can pull a mark far out, and the centre too.", "The shares of the highest filled and the lowest empty state are means over any states that are degenerate with them. Those within 0.3 eV can differ, since a flatter band nearby can outweigh that state.", "The rest of the states lies in shells that aren't named, such as most elements' outer s, or in no orbital, as between the atoms. Most metals' empty p shells aren't projected on, so their neighbours' counts and shares take in part of that weight.", "The remaining notes are on the crystal's structure and ground state.", "The gap in r²SCAN+rVV10 is typically 20 to 30% too narrow, by our tests."], "structure": {"cell": {"a": 6.188, "b": 10.721, "c": 6.894, "beta": 107.61}, "sites": [["Mg", "4g", 0, 0.1672, 0], ["As", "4i", 0.4372, 0, 0.8184], ["S", "4i", 0.2453, 0, 0.2529], ["S", "8j", 0.2565, 0.3296, 0.2528]], "relaxed_in": "r²SCAN+rVV10", "starting_structure": "a calculated one from the Alexandria database"}, "values": {"filled_shells": {"As 4s": {"electrons_per_atom": 1.4, "centre_eV": -12.37, "lower_mark_eV": -15.4, "upper_mark_eV": -6.7}, "As 4p": {"electrons_per_atom": 2.8, "centre_eV": null, "lower_mark_eV": null, "upper_mark_eV": -1.9}, "S 3p": {"electrons_per_atom": 4.7, "centre_eV": -1.93, "lower_mark_eV": -5.1, "upper_mark_eV": -0.3}}, "shares_within_0.3_eV_of_the_valence_band_top_percent": {"S 3p": 91, "As 4p": 4, "As 4s": 1, "the rest": 3}, "shares_within_0.3_eV_of_the_conduction_band_bottom_percent": {"S 3p": 60, "As 4s": 23, "As 4p": 7, "the rest": 10}, "shares_of_the_highest_filled_state_percent": {"S 3p": 99, "the rest": 1}, "shares_of_the_lowest_empty_state_percent": {"S 3p": 65, "As 4s": 25, "As 4p": 1, "the rest": 9}}, "ground_state": {"method": "r²SCAN+rVV10", "program": "our DFT code", "energy_above_hull_meV_per_atom": 66, "magnetic_order": "none"}, "notes_on_the_results": {"notes": ["Part of As 4p lies far down, among the s bands, which pull its lower mark down to −12.4 eV, and can pull its centre too, which comes out at −6.12 eV, so neither is given as a value."]}, "run_times": {"this_property": ["Our DFT code, r²SCAN+rVV10 single point with density of states (10 atoms, 100 k-points, 1,089-point k-mesh for the density of states): 20 s on 16 vCPUs (AMD EPYC)."]}}